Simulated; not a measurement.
{"formula": "Cr5B2P", "space_group": "I4/mcm", "property": "surface energy and work function", "of": {"face": "(0 0 1)", "termination": "half a plane of P, with 2 Cr at 1.15 Å beneath it as cut"}, "method": {"name": "r²SCAN on a slab", "program": "dft", "known_error": "In our r²SCAN tests on four faces of Fe and Ni, work functions were 0.25 to 1.0 eV too low, and Fe's mean surface energy matched measurement; other magnets' are untested."}, "notes": ["The slab was started in the crystal's magnetic order, and no other was tried at the face.", "The surface stress is rough: in our test on one face of a metal, it went from 0.8 to 1.9 N/m with the mesh and the thickness.", "The moments are sizes, for each element's outermost atoms, however deep those lie. Each is within a sphere whose radius is about 0.4 of its atom's shortest bond, so a change in that bond at the face changes the value by that alone.", "The cut leaves half of one plane on each side, and a face that ends in a whole plane can have very different values.", "The cut breaks 38.3 Cr–Cr (2.62 to 2.99 Å) and 32.0 Cr–P (2.37 to 2.57 Å) bonds per nm², for the two new faces together.", "The slab is bare and stoichiometric. A learned potential (PET-OMat) chose its cut and starting positions, from which r²SCAN relaxed it. A reconstruction may have been missed, and no other thickness was tried.", "The remaining notes are on the crystal's structure and ground state.", "r²SCAN puts the magnetic metals Cr, Fe and Co too low in energy beside many of their compounds, so one that has been made can seem unstable, most of all where that element is among its competing phases.", "r²SCAN can give a metal moments that are too large, or that the real one lacks, and can choose the wrong order."], "caution": "The crystal's structure or ground state is in some doubt; see the notes after the results.", "values": {"surface_energy_J_per_m2": 2.15, "work_function_eV": 4.64, "tensile_surface_stress_averaged_over_directions_N_per_m": -1.3, "outer_atoms_move_out_from_slab_middle_A": {"P": 0.0}, "moment_within_spheres_of_topmost_atoms_μB": {"Cr": {"least": 2.04, "greatest": 2.91}}, "their_moment_within_spheres_in_the_crystal_μB": {"Cr": 1.29}}, "structure": {"cell": {"a": 5.594, "c": 10.284}, "sites": [["Cr", "4c", 0, 0, 0], ["Cr", "16l", 0.171, 0.671, 0.138], ["B", "8h", 0.3835, 0.8835, 0], ["P", "4a", 0, 0, 0.25]], "relaxed_in": "r²SCAN", "starting_structure": "a calculated one from the Materials Project", "slab": {"atoms": 64, "thickness_A": 10.3, "surface_cell": {"a": 7.91, "b": 7.91, "gamma": 90.0}}}, "ground_state": {"method": "r²SCAN", "program": "dft", "energy_above_hull_meV_per_atom": 11, "magnetic_order": "ferrimagnetic", "kind_of_order_is_decided_in_this_method": false}, "notes_on_the_results": {"notes": ["Another cut of this face gives 2.12 J/m², as the mean of its two sides.", "The remaining notes are on the crystal's structure and ground state.", "The magnetic order is undecided, since the lowest states are too close to rank with confidence."]}, "run_times": {"this_property": ["The learned potential PET-OMat, first guess at the structure, which DFT may not use (16 atoms): 11 s on 4 vCPUs (AMD EPYC).", "The learned potential PET-OMat, screening and relaxations of candidate slabs, 3 runs (at most 96 atoms): from 61 s (1 face) to 3.0 min (13 faces) on 16 vCPUs, summing to 5.3 min.", "r²SCAN relaxation in a fixed cell, 6 runs (spin-polarised, cell with vacuum): from 57 s (32 atoms, 49 k-points, 6 steps) to 29 min (96 atoms, 28 k-points, 16 steps) on 16 vCPUs (AMD EPYC), summing to 58 min.", "r²SCAN single point, 11 runs (spin-polarised): from 50 s (32 atoms, 100 k-points, cell with vacuum) to 10 min (96 atoms, 50 k-points, cell with vacuum) on 16 vCPUs (AMD EPYC), summing to 31 min.", "Together these used 25 vCPU-hours.", "These runs were for 6 cuts of its faces together."]}}